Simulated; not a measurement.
{"formula": "Cu2HgSiSe2S2", "space_group": "C2", "property": "refractive index and optical absorption", "method": {"name": "r²SCAN by independent particles, moved to HSE06's gap, without excitons, local fields, phonons or spin–orbit coupling", "program": "dft", "known_error": "In our tests on 54 crystals with direct gaps over 1.2 eV, it missed the refractive index measured below the gap by 3% on average, while Abbe numbers were about a quarter too high, and absorption near the edge was often only half the measured."}, "notes": ["The onsets share the error of HSE06's gap. In our tests on 80 compounds of Cu or Ag, HSE06 missed the measured gap by 0.35 eV on average, and was usually too narrow.", "The remaining notes are on the crystal's structure and ground state.", "The ground state's two gaps alone don't show whether spin–orbit coupling has inverted the bands.", "r²SCAN puts Cu's and Ag's filled d levels too high, so such a compound's gap is typically 0.6 to 1.1 eV too narrow, and can close."], "caution": "Some of these results are doubtful; see the notes after them.", "structure": {"cell": {"a": 11.9, "b": 5.605, "c": 5.613, "beta": 117.3}, "sites": [["Cu", "4c", 0.2502, 0, 0.2799], ["Hg", "2a", 0, 0.506, 0], ["Si", "2b", 0, 0.0208, 0.5], ["Se", "4c", 0.1362, 0.79, 0.8533], ["S", "4c", 0.1277, 0.2273, 0.4072]], "relaxed_in": "r²SCAN", "starting_structure": "a calculated one from the Open Quantum Materials Database"}, "values": {"refractive_index_at_long_wavelengths": 2.87, "electronic_permittivity": 8.22, "refractive_index_at_589_nm": 3.12, "refractive_index_at_589_nm_by_polarisation": {"at 38° from a": 3.03, "along b": 3.17, "at 11° from c": 3.16}, "birefringence_at_long_wavelengths": 0.067, "birefringence_at_589_nm": 0.137, "abbe_number": null, "onset_of_direct_absorption_at_1_per_μm_eV": 1.26, "onset_above_band_gap_eV": 0.06, "onset_of_direct_absorption_at_10_per_μm_eV": 2.28, "direct_absorption_at_589_nm_per_μm": 8.2, "efficiency_of_an_ideal_solar_cell_0.5_μm_thick_by_direct_absorption_percent": 31.2}, "ground_state": {"method": "r²SCAN", "program": "dft", "energy_above_hull_meV_per_atom": 21, "magnetic_order": "none"}, "notes_on_the_results": {"notes": ["Every transition is moved up by 0.76 eV, which makes the least direct gap 1.20 eV, as in HSE06. That is also its band gap.", "The transition across r²SCAN's least direct gap, at Γ, is allowed: its Kane energy 2|p|²/m is 1.13 eV, as a mean over polarisations. Another strong transition lies only 0.08 eV higher, and isn't counted.", "Some polarisation reaches 1 per μm at 1.21 eV, and at 1.33 eV all of them do, a spread of 0.12 eV. The first polarisation lies at 47° from c and the last at 23° from a, 87° apart.", "Up to 8 eV, the mean ε₂, smoothed, has peaks of 4.6 at 2.8 eV, 12 at 4.9 eV and 7.7 at 7.3 eV.", "Light of 589 nm lies above the direct gap, so the index there is the real part of a complex one, which we haven't tested and which can change fast with the wavelength. The mean index rises by 0.0463 from 656 to 486 nm, for an Abbe number of 45.8, which doesn't count, since the crystal absorbs at or near those wavelengths.", "Sunlight (AM1.5G) offers 39.9 mA/cm² above the band gap of 1.20 eV, of which a film 500 nm thick on a mirror, with no reflection at its front, absorbs 37.4. With only the radiative loss of a perfect absorber with that gap, a film's efficiency would be 31.2%. That is as uncertain as the absorption near the edge.", "The shift exceeds the gap that it corrects, so the strength of the absorption near the edge is uncertain. If p, d or f levels of Hg form a band edge, spin–orbit coupling mixes them, which can shrink the spread between polarisations."]}, "run_times": {"this_property": ["HSE06 single point with band energies (8 atoms, 5×5×5 k-mesh, bands at 5 k-points): 44 s on 16 vCPUs (AMD EPYC).", "r²SCAN single point with independent-particle optics, 2 runs (8 atoms, 200 k-points): 35 s (1 k-point for the optics, 11 empty bands) and 12 min (33 empty bands) on 4 vCPUs (AMD EPYC).", "Together these used 61 vCPU-minutes."]}}